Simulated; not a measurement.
{"property": "capture of carriers at a defect's level", "host": "silicon", "formula": "Si", "space_group": "Fd-3m", "defect": "an interstitial C", "symbol": "C_i", "level": "(+1/0)", "series": ["Capture at the levels of C_i in silicon", "Capture at the (+1/0) level of C_i in silicon, alone and with a neighbouring defect", "Capture at the (+1/0) level of interstitials in silicon", "Capture at the (+1/0) level of interstitial C, in several hosts"], "method": "Every value is calculated by DFT, and not measured, in our plane-wave PAW DFT code. Each is under its method's name: the screened hybrid HSE06; DD-r²SCAN, which is r²SCAN with a share of 1/ε∞ = 0.089 of unscreened exact exchange; the middle-range hybrid HISS; or plain r²SCAN, whose gap is too narrow. The cell has 216 sites, on r²SCAN's lattice, with a shifted 2×2×2 k-mesh and smooth cutoffs centred on 390 eV (HSE06, DD-r²SCAN, HISS and r²SCAN). Each charge's start came from a search of many sites, shapes and spins in r²SCAN and HSE06, on an earlier build. HSE06 relaxed those starts. To find two states that a downhill path joins, one charge's structure is then given the other charge and relaxed. Each method relaxed both states at those spins, and followed each along the line through the minima, with closed shells kept unpolarised. Lower electronic states were searched for at both minima's structures, and not at the other points. The points take a looser SCF tolerance than the default, which moved a test's energy by under 0.2 meV. Where the carrier leaves its orbital on the defect, the difference of the two curves is extended as a straight line. Levels have Kumagai and Oba's correction (Phys. Rev. B 89, 195205), and count from that method's own band edges. Cross-sections follow Alkauskas, Yan and Van de Walle (Phys. Rev. B 90, 075202), on each method's anharmonic curves. All take HSE06's electron–phonon coupling with the bands within 26 meV of the edge, uncorrected for the cell's charge, and a point charge's Sommerfeld factor at HSE06's harmonic mean mass. That analysis is by our own code. There is no spin–orbit coupling, dispersion term, vibrational entropy or narrowing of the gap by vibrations.", "lab_check": {"result": "This kind missed most of the marks that were set before it was compared with measurements. Only its levels passed. The figures are HSE06's, mostly for Si, Ge and GaN, and no gate oxide or silicon nitride was checked.", "levels": "Passed in HSE06 and DD-r²SCAN, and missed in the other two. 55 of 57 were found, and missed by 0.13 eV on average (10% of the gap), and by up to 0.67. DD-r²SCAN's missed by 0.13, HISS's by 0.18 and r²SCAN's by 0.28. Differences within a host missed by 0.14 eV, which is 90% of their mean size, though those over 0.2 eV had the right sign in 93% of pairs. The only three in oxides (Ga₂O₃ and ZnO) were all about 0.4 eV too shallow (34 to 71% of their depth). HSE06's gaps of GaN and AlN are 8% too narrow, and the other hybrids' 5 to 16% too wide. Oxides' gaps may be further off.", "relaxation_energies": "Missed. 20 were too large by 0.17 eV on average (53% of the measured mean), as an offset and not a factor, and the other hybrids' were larger still. In GaN about 0.07 eV of that comes from how the measured ones are defined. Changes within a host were good to 28%, and those over 0.1 eV had the right sign in 96% of pairs. Ten phonon energies were 37% too low, largely as they leave out the ions beyond the cell.", "light": "Missed. All 16 energies were too low, by 0.45 eV on average (17%; DD-r²SCAN's missed by 12% and HISS's by 11%) and by up to 1.3 in ZnO, though changes over 0.2 eV within a host all had the right sign. Ten widths in GaN were within 11% on average, but their order was unreliable.", "cross_sections": "Missed badly. 30 of 44 got a value. The 16 that release under three times their relaxation energy were off by a median factor of 10, and by up to 10⁵. The other 14 were off by a median factor of about 6,000, and by up to 10¹⁰ or more, nearly all too low, as were all 7 at attractive centres.", "barriers": "Missed. The cross-sections' own had a value for only 11, which missed by 0.02 eV on average, or as much as their size. Of the 16 classical barriers on the curves, 8 were under 0.1 eV, and the rest were 0.12 to 2.3 eV. So a high barrier or a small cross-section here doesn't show that the real capture is slow."}, "known_error": "A random sample, of 69 levels of 25 defects, was repeated in HSE06 in a cell about twice as large, at one k-point. In gaps over 2 eV the levels moved by 0.3% of the gap on average, the relaxation energies by 1.5% of their mean and the barriers by 5% of theirs. In narrower gaps those were 1.3%, 7% and 27%, the last mostly in a few cases. Cross-sections typically moved under twofold, but at worst by over 10⁵ (in Ge). By the later, fuller set of those repeats, about one in nine distances between the minima, and one in seven Huang–Rhys factors, moved by 10% or more. Searching 26 crossings in all coordinates changed their barriers by about 20% of their mean, and lowered 5 by over 0.1 eV. In a small cell, VASP's HSE06 repeated 172 sums of the two relaxation energies to 0.3% of their mean in the wider gaps, and to 0.5% in the narrower. In one more it ended in another electronic state, and was 55% higher. A barrier that rests on an extended curve is rough. Searching 61 defects again, with three times the random moves, found a lower state at 7 of their 183 stable charges (4%).", "definitions": "Q is the mass-weighted distance along the straight line from the higher charge's minimum (x = 0) to the lower's (x = 1). A charge's relaxation energy is its energy at the other's structure above its own minimum. Its phonon energy is from the cell's curvature along Q about that minimum, and its Huang–Rhys factor counts the phonons in its relaxation. A barrier on the curves is the least classical energy at which the two states meet, with the carrier at its band's edge. Tunnelling or a crossing off the line can make a real activation energy far lower, and a repulsive centre's field adds to it. Marcus's is (released − λ)²/4λ, for the mean relaxation energy λ, where the two are within twofold. A capture is inverted if it releases more than the final charge's relaxation energy. Light's energies are vertical ones, between the level and that band's edge. They're given where they lie in the gap and both charges keep the carrier on the defect, and don't show that it glows. A width is at half height, for a Gaussian. It takes one vibration along the line for all those in the cell, and so is narrower than they would give wherever soft and stiff ones both take part. A cross-section is for direct capture by many phonons alone, into one final structure, and is the coefficient over √(3kT/m), with the density-of-states mass. It leaves out capture through excited or hydrogen-like states, other vibrations, Auger capture and light, so a real one can be far larger. The carrier is taken to be in its band, though many oxides trap holes by themselves. A host's atom between the sites, with an empty site beside it, has sometimes just swung aside by about 1 Å, with its bonds whole. A small v is a vacancy.", "band_gap_eV": {"HSE06": 1.14, "DD-r²SCAN": 1.15, "HISS": 1.42, "r²SCAN": 0.77}, "level_above_valence_band_eV": {"HSE06": 0.32, "DD-r²SCAN": 0.33, "HISS": 0.51, "r²SCAN": 0.13}, "distance_between_the_minima_u½Å": {"HSE06": 0.89, "DD-r²SCAN": 0.86, "HISS": 0.91, "r²SCAN": 0.81}, "longest_move_of_an_atom_Å": {"HSE06": 0.08, "DD-r²SCAN": 0.08, "HISS": 0.08, "r²SCAN": 0.07}, "states": [{"charge": 1, "net_spin_μB": 1, "structure_in_HSE06": "One C lies between the sites, with 3 Si at 1.76 to 1.86 Å.", "relaxation_energy_eV": {"HSE06": 0.1, "DD-r²SCAN": 0.1, "HISS": 0.14, "r²SCAN": 0.08}, "phonon_energy_meV": {"HSE06": 33, "DD-r²SCAN": 33, "HISS": 36, "r²SCAN": 32}, "Huang_Rhys_factor": {"HSE06": 3.2, "DD-r²SCAN": 3.0, "HISS": 3.7, "r²SCAN": 2.6}}, {"charge": 0, "net_spin_μB": 0, "structure_in_HSE06": "One C lies between the sites, with 3 Si at 1.73 to 1.81 Å.", "relaxation_energy_eV": {"HSE06": 0.11, "DD-r²SCAN": 0.11, "HISS": 0.14, "r²SCAN": 0.09}, "phonon_energy_meV": {"HSE06": 35, "DD-r²SCAN": 35, "HISS": 39, "r²SCAN": 34}, "Huang_Rhys_factor": {"HSE06": 3.1, "DD-r²SCAN": 3.0, "HISS": 3.7, "r²SCAN": 2.6}}], "electron_capture": {"reaction": "C_i(+1) + e⁻ → C_i(0)", "centre": "attractive", "energy_released_eV": {"HSE06": 0.82, "DD-r²SCAN": 0.82, "HISS": 0.91, "r²SCAN": 0.65}, "barrier_on_the_curves_eV": {"HSE06": 1.25, "DD-r²SCAN": 1.34, "HISS": 1.07, "r²SCAN": 1.01}, "Marcus's_barrier_eV": {"HSE06": 1.19, "DD-r²SCAN": 1.25, "HISS": 1.07, "r²SCAN": 0.95}, "emitted_light_eV": {"HSE06": 0.71, "DD-r²SCAN": 0.72, "HISS": 0.77, "r²SCAN": 0.56}, "its_width_at_0_K_eV": {"HSE06": 0.14, "DD-r²SCAN": 0.14, "HISS": 0.17, "r²SCAN": 0.13}, "absorbed_light_that_frees_the_carrier_eV": {"HSE06": 0.92, "DD-r²SCAN": 0.92, "HISS": 1.04, "r²SCAN": 0.73}, "doubts_on_the_cross_section": "In HSE06 the capture releases over three times its relaxation energy, where one vibration gives far too little, and other routes usually take over. An attractive centre often captures much faster through its hydrogen-like states.", "direct_multiphonon_cross_section_at_300_K_cm²": {"HSE06": 2.1e-23, "DD-r²SCAN": 1e-23, "HISS": 1.5e-22, "r²SCAN": 2.1e-21}, "its_range_among_the_hybrids_in_decades": 1.2, "in_HSE06": {"coupling_eV_per_u½Å": 0.022, "coupling_taken_at": "C_i(0)", "Sommerfeld_factor_at_300_K": 7.4, "coefficient_at_300_K_cm³_per_s": 4.3e-16, "cross_section_cm²": {"150 K": "under 1e-24", "450 K": 5.8e-22}, "its_activation_energy_near_300_K_eV": 0.19}}, "hole_capture": {"reaction": "C_i(0) + h⁺ → C_i(+1)", "centre": "neutral", "energy_released_eV": {"HSE06": 0.32, "DD-r²SCAN": 0.33, "HISS": 0.51, "r²SCAN": 0.13}, "barrier_rests_on_an_extended_curve_in": "DD-r²SCAN and r²SCAN", "barrier_on_the_curves_eV": {"HSE06": 0.14, "DD-r²SCAN": 0.16, "HISS": 0.34, "r²SCAN": 0.01}, "Marcus's_barrier_eV": {"HSE06": 0.11, "DD-r²SCAN": 0.12, "HISS": 0.26, "r²SCAN": 0.01}, "emitted_light_eV": {"HSE06": 0.22, "DD-r²SCAN": 0.23, "HISS": 0.38}, "its_width_at_0_K_eV": {"HSE06": 0.14, "DD-r²SCAN": 0.14, "HISS": 0.16}, "absorbed_light_that_frees_the_carrier_eV": {"HSE06": 0.43, "DD-r²SCAN": 0.43, "HISS": 0.66, "r²SCAN": 0.21}, "doubts_on_the_cross_section": "In HSE06 the capture releases over three times its relaxation energy, where one vibration gives far too little, and other routes usually take over.", "direct_multiphonon_cross_section_at_300_K_cm²": {"HSE06": 6.6e-16, "DD-r²SCAN": 4.9e-16, "HISS": 2.3e-17, "r²SCAN": 6.8e-15}, "its_range_among_the_hybrids_in_decades": 1.5, "in_HSE06": {"coupling_eV_per_u½Å": 0.024, "coupling_taken_at": "C_i(+1)", "Sommerfeld_factor_at_300_K": 1.0, "coefficient_at_300_K_cm³_per_s": 1e-08, "cross_section_cm²": {"150 K": 4.2e-16, "450 K": 1e-15}, "its_activation_energy_near_300_K_eV": 0.03}}, "agreement_between_methods": {"the_level_lies": {"in the gap's lower half": "HSE06, DD-r²SCAN, HISS and r²SCAN"}, "the_lower_barrier_on_the_curves_is": {"the hole's": "HSE06, DD-r²SCAN, HISS and r²SCAN"}, "the_electron's_capture_is": {"inverted": "HSE06, DD-r²SCAN, HISS and r²SCAN"}, "the_hole's_capture_is": {"inverted": "HSE06, DD-r²SCAN, HISS and r²SCAN"}, "range_of_λ_among_the_hybrids_as_percent_of_its_mean": 30}, "atoms_in_HSE06": {"orbital_that_takes_the_carrier": "By Löwdin's projections at x = 0.5 and one k-point, which can make like atoms differ, it has 50% on C1 (mostly p), and 6% on the half of the atoms that is furthest from the defect.", "bonds_and_near_distances_that_change_most_Å_from_+1_to_0": ["Si3–C1 1.856 → 1.810", "Si2–C1 1.856 → 1.810", "Si1–C1 1.763 → 1.728", "Si3–Si6 2.339 → 2.326", "Si2–Si5 2.339 → 2.325", "Si2–Si4 2.339 → 2.326"], "columns": "atom | place at x = 0, in Å from the defect's middle | move to x = 1, in Å | moments at x = 0 and 1, in μB", "nearest_atoms": ["C1 | 0.00 0.00 0.00 | 0.00 0.00 0.04 | 0.44 0.00", "Si1 | 0.00 0.00 -1.76 | 0.00 0.00 0.08 | 0.05 0.00", "Si2 | 1.25 -1.25 0.56 | -0.03 0.03 0.01 | 0.05 0.00", "Si3 | -1.25 1.25 0.56 | 0.03 -0.03 0.01 | 0.05 0.00", "Si4 | 2.77 0.04 1.78 | 0.00 -0.03 -0.01 | 0.03 0.00", "Si5 | -0.04 -2.77 1.78 | 0.03 -0.01 -0.01 | 0.03 0.00", "Si6 | 0.04 2.77 1.78 | -0.03 0.01 -0.01 | 0.03 0.00", "Si7 | -1.50 -1.50 -2.64 | 0.03 0.03 -0.01 | 0.04 0.00"]}, "curves_in_HSE06": {"columns": "x | Q in u½Å | the cell's energy in eV above its own minimum, of C_i(+1) | of C_i(0). Brackets mark a point that the curve leaves out, as one charge's electrons are changing their state there or before it, and a dash one that wasn't obtained.", "points": ["-5.47 | -4.86 | 2.577 | (3.575)", "-3.91 | -3.48 | 1.382 | 2.230", "-2.49 | -2.22 | 0.586 | 1.199", "-1.17 | -1.04 | 0.134 | 0.489", "0.00 | 0.00 | 0.000 | 0.109", "0.25 | 0.22 | 0.006 | 0.062", "0.50 | 0.44 | 0.026 | 0.028", "0.75 | 0.67 | 0.058 | 0.007", "1.00 | 0.89 | 0.104 | 0.000", "2.12 | 1.89 | 0.480 | 0.149", "3.23 | 2.87 | (1.129) | 0.618", "4.30 | 3.82 | – | 1.419", "5.37 | 4.78 | – | 2.623"]}, "host_crystal": {"primitive_cell_Å": ["0.0000 2.7221 -2.7221", "-2.7221 -2.7221 0.0000", "0.0000 2.7221 2.7221"], "supercell_matrix": [[-3, -6, -3], [-3, 0, 3], [-3, 0, -3]], "nearest_image_Å": 16.3, "means_over_directions_in_HSE06": {"optical_permittivity": 11.22, "static_permittivity": 11.2}, "masses_of_one_band_and_valley_in_HSE06": {"electron": {"density_of_states": 0.32, "harmonic_mean": 0.26}, "hole": {"density_of_states": 0.57, "harmonic_mean": 0.22}}}, "run_times": ["HSE06 relaxation and search for lower electronic states in our DFT code, 3 runs (217 atoms): 36 to 44 s each on one H100.", "HSE06 in our DFT code: both charges' relaxations, the points of both curves, and the searches for lower electronic states (217 atoms): 352 s on one H100.", "HSE06 relaxation of the perfect supercell, and band edges in the primitive cell, in our DFT code (216 atoms): 16 s on one H200.", "HSE06 electron–phonon couplings with the band edges in our DFT code (217 atoms): 338 s on one H100.", "DD-r²SCAN in our DFT code: both charges' relaxations, the points of both curves, and the searches for lower electronic states (217 atoms): 470 s on one H100.", "DD-r²SCAN relaxation of the perfect supercell, and band edges in the primitive cell, in our DFT code (216 atoms): 20 s on one H200.", "HISS in our DFT code: both charges' relaxations, the points of both curves, and the searches for lower electronic states (217 atoms): 389 s on one H100.", "HISS relaxation of the perfect supercell, and band edges in the primitive cell, in our DFT code (216 atoms): 29 s on one H200.", "r²SCAN in our DFT code: both charges' relaxations, the points of both curves, and the searches for lower electronic states (217 atoms): 2,402 s on 32 vCPUs (Intel Xeon).", "r²SCAN relaxation of the perfect supercell, and band edges in the primitive cell, in our DFT code (216 atoms): 44 s on 32 vCPUs (AMD EPYC)."]}